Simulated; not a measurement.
{"formula": "ZrRu3B2", "space_group": "P6/mmm", "property": "electric field gradients and quadrupole couplings", "method": {"name": "r²SCAN", "program": "dft", "known_error": "These runs use the DFT code's usual PAW data, as the ground state did."}, "notes": ["The gradients are for atoms at rest. Vzz is the tensor's principal value of largest size. A coupling is the size of eQVzz/h, for the isotope's tabulated quadrupole moment Q (Stone, IAEA, INDC(NDS)-0833, 2021).", "The gradients are those of the magnetic state, whose order, uneven filling of the orbitals or slight distortion can give a site a gradient or an asymmetry that the structure's symmetry forbids. Where it makes a site's atoms differ, the largest is given. An NQR line leaves out the hyperfine field of that order, which would split it."], "caution": "Some of these results are doubtful; see the notes after them.", "values": {"sites": {"Zr": {"Vzz_1e21_V_per_m2": 3.74, "asymmetry": 0.0, "isotope": "91Zr", "quadrupole_coupling_size_MHz": 15.9, "highest_NQR_line_MHz": 4.78}, "Ru": {"Vzz_1e21_V_per_m2": -7.05, "asymmetry": 0.58, "isotope": "101Ru", "quadrupole_coupling_size_MHz": 78.5, "highest_NQR_line_MHz": 22.2}, "B": {"Vzz_1e21_V_per_m2": -0.23, "asymmetry": 0.01, "Vzz_axis": "along c", "isotope": "11B", "quadrupole_coupling_size_MHz": 0.224, "highest_NQR_line_MHz": 0.112}}}, "structure": {"cell": {"a": 5.415, "c": 2.969}, "sites": [["Zr", "1a", 0, 0, 0], ["Ru", "3g", 0.5, 0, 0.5], ["B", "2c", "1/3", "2/3", 0]], "relaxed_in": "r²SCAN", "starting_structure": "a calculated one from the Alexandria database"}, "ground_state": {"method": "r²SCAN", "program": "dft", "energy_above_hull_meV_per_atom": 51, "magnetic_order": "antiferromagnetic", "kind_of_order_is_decided_in_this_method": false}, "notes_on_the_results": {"notes": ["By Löwdin's projections in the DFT code, B's p orbital along the axis of Vzz holds 0.84 electrons, and the two across it 0.86 each on average. These counts move charge from anions to cations, so they compare only between sites with like neighbours, and to about 0.03 electron. In our tests an imbalance of under 0.2 electron followed the gradient poorly.", "At Zr and Ru, a coarser mesh of k-points may change the gradient by up to a quarter, or by 0.04 × 10²¹ V/m² where it is small.", "The remaining notes are on the crystal's structure and ground state.", "The magnetic order is undecided, since the lowest states are too close to rank with confidence. DFT often gives a metal weak moments that the real one lacks, so this one's may not be real."]}, "run_times": {"this_property": ["r²SCAN single point with electric field gradients (12 atoms, 1,200 k-points, spin-polarised): 98 s on 16 vCPUs (Intel Xeon).", "r²SCAN single point with electric field gradients on a coarser k-mesh as a check (12 atoms, 576 k-points, spin-polarised): 85 s on 4 vCPUs (Intel Xeon).", "r²SCAN single point (12 atoms, 850 k-points, spin-polarised): 33 s on 16 vCPUs (AMD EPYC).", "Together these used 41 vCPU-minutes."]}}